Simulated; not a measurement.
{"formula": "Sr3ScCrO6", "space_group": "R-3c", "property": "magnetocrystalline anisotropy and orbital moments", "method": {"name": "r²SCAN with spin–orbit coupling, in the projected form, by second variation, without the spins' canting", "program": "dft", "known_error": "On insulators with first-row d³ or high-spin d⁵ ions in our tests, it missed the measured anisotropy by up to 0.35 meV per magnetic atom. On eight of those in the DFT code, second variation missed by up to 0.13 meV, which was half of that crystal's measured value, and gave the wrong sign for one with a tiny anisotropy. r²SCAN has no unique form for spins that can tilt. On 60 random magnets with small cells, in the DFT code but with older PAW data and coarser k-meshes, the spin–orbit part in its multicollinear form, which we trust less, differed from the projected form's by a median of 21%, and had the other sign for 6."}, "notes": ["Spin–orbit coupling is added to the collinear state by second variation. In r²SCAN the spin moments within atomic spheres are Cr ±2.35 μB. This calculation leaves out the U, so its moments and gap differ from the ground state's. Without spin–orbit coupling, and on a rough k-mesh, the gap is about 2.9 eV.", "The anisotropy is for 0 K, and includes the dipolar energy. We haven't tested the orbital moments against measurements.", "The remaining notes are on the crystal's structure and ground state.", "In our tests on oxides, the gap in r²SCAN with a U missed measured ones by 0.5 eV on average, and was about as often too wide as too narrow.", "r²SCAN+U can choose the wrong magnetic order, or give one to a crystal that really has none."], "caution": "Some of these results are doubtful; see the notes after them.", "structure": {"cell": {"a": 9.695, "c": 10.925}, "sites": [["Sr", "18e", 0.366, 0, 0.25], ["Sc", "6a", 0, 0, 0.25], ["Cr", "6b", 0, 0, 0], ["O", "36f", 0.0195, 0.1699, 0.3846]], "relaxed_in": "r²SCAN+U (U = 1 eV on Cr)", "starting_structure": "a calculated one from the Materials Cloud three-dimensional crystals database, as copied in the data set Massive Atomic Diversity"}, "values": {"anisotropy_constant_MJ_per_m3": -0.041, "anisotropy_energy_meV_per_magnetic_atom": -0.038, "easy_plane_at_right_angles_to": "c", "direction_is_clear_of_the_known_error": false, "orbital_moments_μB": {"spins along c": {"Cr": -0.02}, "spins along a": {"Cr": -0.02}}}, "ground_state": {"method": "r²SCAN+U", "program": "dft", "energy_above_hull_meV_per_atom": 0, "magnetic_order": "antiferromagnetic"}, "notes_on_the_results": {"notes": ["In the calculated order, spins are opposed in all of the Cr–Cr pairs at 5.46 Å and in all at 5.89 Å. The real crystal's pattern can be another.", "The spins come out lying in the plane at right angles to c. Along c they cost 0.0379 meV per magnetic atom more, so K = −0.041 MJ/m³. K is less than semilocal functionals usually miss by in an insulator, so which direction is easier isn't settled.", "In meV per magnetic atom, the energy along a less that along c is made of −0.0377 from spin–orbit coupling in second variation and −0.0003 from the dipolar fields between the atoms (without a sample's shape). Half the change in each element's spin–orbit energy is Sr −0.0009, Sc +0.0038, Cr −0.0411, O +0.0005. That splits what two elements cause together equally between them, and would add up to the first part if second order were exact.", "Orbital moments are means over a site's atoms, projected on orthogonalised (Löwdin) atomic orbitals, in second variation, and positive where parallel to the atom's spin.", "The dipolar part is summed over the spin density of the run without spin–orbit coupling. It leaves out each atom's field on itself, taking an atom to be all the points that lie nearest to it. With touching spheres as the atoms, it would be −0.0058 meV per magnetic atom, in place of −0.0003.", "In its projected form, r²SCAN sees the spin density only along the direction that is being tested, so a tilt of the spins away from that direction has no exchange field. Symmetry lets the spins cant when they lie along some of these directions. The projected form leaves out the energy of that canting, which can exceed the whole anisotropy, and reverse its sign. Second variation in the multicollinear form, which includes canting but can also give an ion a false anisotropy, above all one of spin ½, would make the whole energy along a less that along c −0.042 meV per magnetic atom, in place of −0.038.", "The finest k-mesh has 432 points, with a smearing of 0.05 eV. The directions are compared by their free energies at that smearing. The PAW data and the cutoff, of 594 eV, are the defaults of the DFT code."]}, "run_times": {"this_property": ["r²SCAN single point (22 atoms, 54 k-points, spin-polarised): 20 s on 4 vCPUs (Intel Xeon).", "NumPy and SciPy, dipolar sum over the spin density: 19 s on 4 vCPUs (Intel Xeon).", "r²SCAN single point with force-theorem magnetic anisotropy, continued from the converged state, 2 runs (22 atoms, 54 k-points, 432-point k-mesh for the non-self-consistent bands, spin-polarised): 3.1 to 4.2 min each on 4 vCPUs (Intel Xeon).", "Together these used 32 vCPU-minutes."]}}